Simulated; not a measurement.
{"property": "XPS core-level shifts at a defect", "host": "4H-SiC", "formula": "SiC", "space_group": "P6_3mc", "defect": "C on a site of Si next to P on a site of Si", "symbol": "C_Si–P_Si(+1)", "charge": 1, "series": ["Core-level shifts of P in 4H-SiC", "Core-level shifts of the host's atoms around a guest on a site of Si next to C on a site of Si in 4H-SiC"], "method": "Every value is calculated by DFT, and not measured, in the plane-wave PAW program VASP 6.6.1. The cell has 160 sites, on a lattice from r²SCAN in our DFT code, with one mean-value k-point, a cutoff of 410 eV and the PAW files C, P_GW and Si_GW. The start is the lowest state of this charge in an earlier search of many sites, shapes and spins, in r²SCAN and HSE06. Its relaxation is in the meta-GGA r²SCAN, as a closed shell. That state's bonds, charges and core levels are used to choose at most three atoms, within 5.5 Å of the defect. On that structure, r²SCAN, the screened hybrid HSE06 and the GGA PBEsol give each one's binding energy as the difference of two total energies (ΔSCF), without and with a whole core hole. Its electron leaves the cell, the valence electrons relax, and the atoms and the other core electrons are held. The hole has no spin, and there is no spin–orbit coupling. Such an energy holds a constant of the PAW file, so only its shift is given, from a reference in the same supercell. Our own code aligns each cell with the perfect one by its far atoms' core levels, and takes out the potential of a charged defect's images, as Kumagai and Oba's point charges (Phys. Rev. B 89, 195205) in the crystal's calculated static permittivity. Bader charges are from critic2, with the smooth valence density summed in the whole density's basins, so they can differ from all-electron ones. The warm-ups start from neutral atoms' density, which in a charged cell draws a harmless warning from VASP's mixer (BRMIX).", "definitions": "A positive shift is to a higher binding energy. It's that between two peaks of one sample, with one Fermi level, in the limit of few defects. A defect that moves the Fermi level also moves all the peaks together, which isn't counted. A charged defect's own potential is counted, with no screening by free carriers or by a nearby defect of the other sign. The initial-state part is from the Kohn–Sham core level in the ground state, and the screening part is the rest, which is negative where the electrons screen the hole better than at the reference. The final state is the one that an SCF with a closed shell reached, and there are no satellites, widths or intensities. Few atoms lie beside a dilute defect, so a shift doesn't show that its peak could be seen. A small v is a vacancy.", "lab_check": "This method missed its lab check, whose mark was a mean miss of 25%. On 36 shifts of a host's atom with one or two known bonds changed, r²SCAN's mean miss was 0.63 eV, or 56% of the measured shifts' mean size (59% in HSE06 and 52% in PBEsol). Of the 34 that were measured at 0.3 eV or more, it gave 33 the right sign and 1 almost no shift, but it gave the smaller shift of Si–H in silicon the wrong sign. All are lines of O, C, Si, Ge or As, so no metal's line was checked, and none was measured at a lone defect in a bulk crystal. They are of the same bond at a surface, at an interface or in a film, where its strain, screening and charge differ. Our shift was too large in 13 of the 14 where our defect was charged (mostly O–H), and too small in 15 of the 22 where it was neutral. On 6 shifts between two forms of a guest, mostly in heavily doped or implanted samples, r²SCAN's mean miss was 2.55 eV (89%), with every sign right. Most of that miss is from two shifts in SiO₂ between forms of opposite charge, which it made about 2.5 times too large.", "known_error": "In our tests in r²SCAN, a cell about twice as large moved 35 shifts at 16 charged defects by a mean 0.02 eV (1.5% of their mean size) and at most 0.08, and 12 shifts at 6 neutral ones by a mean 0.04 eV (6%) and at most 0.15, at a deep defect in silicon. A cutoff of 600 eV with harder PAW files for the light elements moved 20 shifts by a mean 0.01 eV (0.7%). Like atoms' core levels in the perfect cells differ by up to 0.04 eV, and mostly by under 0.01, so a shift of under 0.1 eV means little. Searching 61 defects again, with three times the random moves, found a lower state at 7 of their 183 stable charges (4%).", "notes": ["In our tests on a few gas molecules, the frozen core of this PAW file for P made P 2p shifts about 8% larger than all-electron ΔSCF's in PySCF.", "In our tests on a few gas molecules, the frozen core of this PAW file for Si made Si 2p shifts about 10% larger than all-electron ΔSCF's in PySCF with bonds to F or Cl, and about 20% with bonds to O."], "lines": [{"line": "P 2p", "atom": "P2", "which": "the defect's own P", "neighbours_in_r²SCAN": "4 C at 1.81 to 1.87 Å", "Bader_charge_in_r²SCAN_e": 2.15, "against": "the line of P_Si(+1) in the same crystal", "shift_eV": {"r²SCAN": -0.04, "HSE06": -0.03, "PBEsol": -0.02}, "agreement_between_methods": "The three methods agree that it's within 0.1 eV of zero. They span 0.02 eV.", "parts_in_r²SCAN_eV": {"initial_state": 0.0, "screening": -0.04}, "alignment_and_images_included_in_r²SCAN_eV": -0.07, "reference_sites_in_r²SCAN": [{"neighbours": "4 C at 1.82 Å", "Bader_charge_e": 2.33}]}, {"line": "C 1s", "atom": "C1", "which": "part of the defect itself, on no site of C's own or sharing one", "neighbours_in_r²SCAN": "4 C at 1.66 to 1.72 Å", "Bader_charge_in_r²SCAN_e": 0.09, "against": "the mean line of C's sites in the perfect crystal", "shift_eV": {"r²SCAN": 3.9, "HSE06": 3.98, "PBEsol": 3.74}, "agreement_between_methods": "The three methods agree on the sign. They span 0.24 eV, or 6% of their mean size.", "parts_in_r²SCAN_eV": {"initial_state": 4.11, "screening": -0.21}, "alignment_and_images_included_in_r²SCAN_eV": 0.26, "reference_sites_in_r²SCAN": [{"share": 0.5, "neighbours": "4 Si at 1.88 to 1.90 Å", "Bader_charge_e": -2.73, "shift_from_the_mean_eV": -0.03}, {"share": 0.5, "neighbours": "4 Si at 1.89 Å", "Bader_charge_e": -2.73, "shift_from_the_mean_eV": 0.03}]}, {"line": "Si 2p", "atom": "Si17", "which": "of the Si at and around the defect, the one with the largest initial-state shift, which is on or near a site of its own, 3.1 Å from the nearest part of the defect", "neighbours_in_r²SCAN": "4 C at 1.88 to 1.95 Å", "Bader_charge_in_r²SCAN_e": 2.72, "against": "the line of Si on the same kind of site in the perfect crystal", "shift_eV": {"r²SCAN": 0.53, "HSE06": 0.53, "PBEsol": 0.51}, "shift_from_the_mean_line_of_all_its_sites_eV": {"r²SCAN": 0.51, "HSE06": 0.51, "PBEsol": 0.49}, "agreement_between_methods": "The three methods agree on the sign. They span 0.02 eV, or 4% of their mean size.", "parts_in_r²SCAN_eV": {"initial_state": 0.54, "screening": -0.01}, "alignment_and_images_included_in_r²SCAN_eV": 0.23, "reference_sites_in_r²SCAN": [{"is_this_atom's": true, "share": 0.5, "neighbours": "4 C at 1.88 to 1.89 Å", "Bader_charge_e": 2.74, "shift_from_the_mean_eV": -0.02}, {"share": 0.5, "neighbours": "4 C at 1.89 to 1.90 Å", "Bader_charge_e": 2.73, "shift_from_the_mean_eV": 0.02}]}], "structure_in_r²SCAN": {"shape": "One C lies on a 4-fold site of Si, with 4 C at 1.66 to 1.72 Å. One P lies on a 4-fold site of Si, with 4 C at 1.81 to 1.87 Å. Those two atoms are 3.02 Å apart. The site of Si that holds C is of kind 1 of 2, which has 4 C at 1.88 to 1.89 Å in the perfect crystal. The site of Si that holds P is of kind 1 of 2, which has 4 C at 1.88 to 1.89 Å in the perfect crystal.", "largest_force_eV_per_Å": 0.02, "triplet_above_the_closed_shell_at_this_structure_and_k_point_eV": 2.98, "nearest_and_most_shifted_atoms": {"columns": "atom, x, y and z (Å from the defect's middle), Bader charge (e), and initial-state shift (eV; C 1s, P 2p and Si 2p) from its own site in the perfect crystal, or for one of the defect's own atoms from its reference", "rows": ["C1 0.754 1.307 0.002 +0.09 +4.11", "P2 -0.754 -1.307 -0.002 +2.15 +0.00", "C3 -0.594 2.095 -0.569 -1.99 +1.18", "C4 0.770 1.305 1.668 -2.00 +1.14", "C5 2.129 2.076 -0.573 -1.98 +1.18", "C6 0.733 -0.314 -0.562 -1.68 +2.01", "C7 -2.255 -0.499 -0.612 -2.48 +1.16", "C8 -0.767 -1.356 1.812 -2.48 +1.15", "C9 -0.744 -3.038 -0.623 -2.41 +1.32", "Si10 -2.246 1.311 0.004 +2.71 +0.49", "Si11 -0.751 0.446 2.452 +2.70 +0.46", "Si12 0.774 3.070 2.454 +2.70 +0.28", "Si13 -0.727 3.941 -0.007 +2.71 +0.31", "Si14 2.298 0.426 2.452 +2.70 +0.31", "Si15 2.274 3.927 -0.011 +2.71 +0.31", "Si16 -0.728 2.175 -2.504 +2.70 +0.33", "Si17 -2.316 -4.005 -0.009 +2.72 +0.54"]}, "references": {"P_Si(+1)": "One P lies on a 4-fold site of Si, with 4 C at 1.82 Å. The site of Si that holds P is of kind 1 of 2, which has 4 C at 1.88 to 1.89 Å in the perfect crystal."}, "primitive_cell_Å": ["3.0779 0.0000 0.0000", "-1.5390 2.6655 0.0000", "0.0000 0.0000 10.0772"], "supercell_matrix": [[0, 4, 0], [2, -1, -1], [-5, -2, 0]], "nearest_image_Å": 12.3}, "run_times": ["r²SCAN relaxation in VASP, with core levels and a triplet's single point, 2 runs (160 atoms): 224 to 339 s each on 16 vCPUs (AMD EPYC, Intel Xeon).", "r²SCAN relaxation of the perfect cell in VASP, with core levels and Bader charges (160 atoms): 369 s on 16 vCPUs (AMD EPYC).", "r²SCAN single point in VASP, and its Bader charges in critic2, 3 runs (160 atoms): 228 to 301 s each on 16 vCPUs (AMD EPYC).", "r²SCAN single points without a core hole and with each, in VASP, from a semilocal warm-up, 4 runs (160 atoms): 296 to 752 s each on 16 vCPUs (AMD EPYC).", "HSE06 single point without a core hole, in VASP, from a semilocal warm-up, 3 runs (160 atoms): 460 to 651 s each on 16 vCPUs (AMD EPYC, Intel Xeon).", "HSE06 single point with a core hole, in VASP, from a semilocal warm-up, 8 runs (160 atoms): 397 to 755 s each on 16 vCPUs (AMD EPYC).", "PBEsol single points without a core hole and with each, in VASP, from a semilocal warm-up, 4 runs (160 atoms): 174 to 279 s each on 16 vCPUs (AMD EPYC).", "PBEsol single point without a core hole, in VASP, from a semilocal warm-up (160 atoms): 72 s on 16 vCPUs (AMD EPYC)."]}